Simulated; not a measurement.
{"formula": "C8H4FN3O3", "space_group": "P-1", "property": "relaxed structure and formation energy", "method": {"name": "r²SCAN+rVV10", "program": "dft", "known_error": "On molecular and organic crystals with hydrogen in our tests, none with a Hubbard U, it put 14 formation energies 0.1 eV per atom below their measured enthalpies, and made volumes 5% too small, on average. Its competing phases and elements may have used any of our builds. Put on one zero, their energies agreed within 0.13 meV per atom in nine of ten, but about one magnetic run in fifty ended in another state."}, "notes": ["The hull is built from a list of measured and predicted phases of these elements, in the same method. Most of those were relaxed by a learned potential and then loosely by DFT, which in a few left the potential's cell as it was.", "The formation energy leaves out zero-point energy, which matters with so much hydrogen, and in our tests those of compounds rich in N–H bonds lay 0.06 to 0.19 eV per atom below their measured enthalpies.", "The cohesive energy is relative to free atoms, and not to free molecules.", "An organic compound can lie far above the hull and still keep, since its bonds change only over high barriers.", "The groups are judged by their atoms' distances, and leave out bonds to metals.", "A label such as C1 counts that element's sites, in the structure's order.", "The formation energy is relative to graphite, H₂ molecules, O₂ molecules, N₂ molecules and F₂ molecules.", "Our list of phases has no other structure of this formula, so none was compared.", "In a crystal of molecules, the gap in r²SCAN+rVV10 was typically 35 to 45% narrower than by G₀W₀ in our tests."], "structure": {"cell": {"a": 5.507, "b": 8.113, "c": 8.624, "alpha": 80.34, "beta": 89.39, "gamma": 80.54}, "sites": [["C", "2i", 0.0018, 0.1282, 0.2784], ["C", "2i", 0.0278, 0.2097, 0.1175], ["C", "2i", 0.0986, 0.3568, 0.8103], ["C", "2i", 0.0949, 0.7372, 0.155], ["C", "2i", 0.127, 0.8116, 1.0014], ["C", "2i", 0.2171, 0.3085, 0.083], ["C", "2i", 0.2507, 0.3806, 0.9265], ["C", "2i", 0.3341, 0.2657, 0.3407], ["H", "2i", 0.1577, 0.1038, 0.4983], ["H", "2i", 0.2737, 0.885, 0.9734], ["H", "2i", 0.3926, 0.4583, 0.8951], ["H", "2i", 0.4491, 0.2847, 0.4355], ["O", "2i", 0.1449, 0.9696, 0.6793], ["O", "2i", 0.2635, 0.6667, 0.4047], ["O", "2i", 0.3996, 0.8635, 0.2422], ["N", "2i", 0.1625, 0.1658, 0.3835], ["N", "2i", 0.2631, 0.7573, 0.2755], ["N", "2i", 0.3681, 0.3375, 0.1974], ["F", "2i", 0.1404, 0.4251, 0.6635]], "relaxed_in": "r²SCAN+rVV10", "before_relaxation": {"source": "a measured one from the Crystallography Open Database", "space_group": "P-1", "cell": {"a": 5.636, "b": 8.409, "c": 8.674, "alpha": 79.38, "beta": 89.23, "gamma": 83.83}, "sites": [["C", "2i", 0.0044, 0.1261, 0.2775], ["C", "2i", 0.0261, 0.2086, 0.1159], ["C", "2i", 0.0818, 0.359, 0.8097], ["C", "2i", 0.1046, 0.7382, 0.1509], ["C", "2i", 0.1305, 0.8138, 0.9989], ["C", "2i", 0.2091, 0.3091, 0.0771], ["C", "2i", 0.2349, 0.3832, 0.9211], ["C", "2i", 0.336, 0.2651, 0.3291], ["H", "2i", 0.1629, 0.1209, 0.4752], ["H", "2i", 0.2523, 0.88, 0.9724], ["H", "2i", 0.3567, 0.4491, 0.8932], ["H", "2i", 0.4402, 0.2828, 0.4049], ["O", "2i", 0.1399, 0.9707, 0.6775], ["O", "2i", 0.2795, 0.6728, 0.3951], ["O", "2i", 0.4036, 0.8687, 0.2327], ["N", "2i", 0.1677, 0.1637, 0.3773], ["N", "2i", 0.274, 0.7624, 0.2685], ["N", "2i", 0.3644, 0.339, 0.1878], ["F", "2i", 0.1138, 0.4301, 0.6621]]}}, "values": {"formation_energy_eV_per_atom": -0.258, "energy_above_hull_meV_per_atom": 382, "cohesive_energy_eV_per_atom": 5.25, "band_gap_eV": 2.32, "gap_is_direct": false, "least_direct_gap_eV": 2.42, "density_g_per_cm3": 1.85, "volume_Å3_per_atom": 9.86, "magnetic_order": "none", "covalent_groups_of_non_metals_per_formula_unit": {"C8H4FN3O3": 1}, "dimensions_of_bonding": 0, "is_polar": false, "nearest_neighbours_Å": {"H–N": 1.03, "C–H": 1.08, "C–O": 1.23, "O–N": 1.23, "C–N": 1.3, "C–F": 1.33, "C–C": 1.37}, "neighbours": {"C1": "1 O at 1.23 Å, 1 N at 1.38 Å and 1 C at 1.45 Å", "C2": "3 C (1 at 1.39, 1 at 1.42 and 1 at 1.45 Å)", "C3": "1 F at 1.33 Å and 2 C at 1.37 and 1.41 Å", "C4 and C6": "2 C at 1.38 to 1.42 Å and 1 N at 1.37 to 1.45 Å", "C5 and C7": "1 H at 1.08 to 1.09 Å and 2 C at 1.37 to 1.40 Å (C–C–C 120°)", "C8": "1 H at 1.09 Å and 2 N at 1.30 and 1.35 Å (N–C–N 125°)", "H1": "1 N at 1.03 Å, facing 1 O at 1.76 Å (N–H···O 171°)", "H2, H3 and H4": "1 C at 1.08 to 1.09 Å", "O1": "1 C at 1.23 Å", "O2 and O3": "1 N at 1.23 Å", "N1": "1 H at 1.03 Å and 2 C at 1.35 and 1.38 Å (C–N–C 123°)", "N2": "2 O at 1.23 Å (124° apart) and 1 C at 1.45 Å", "N3": "2 C at 1.30 and 1.37 Å (117° apart)", "F": "1 C at 1.33 Å"}, "lowest_mixture_of_other_formulas": [{"formula": "C3H3O3N3", "space_group": "C2/c", "share_of_atoms": 0.316, "formation_energy_eV_per_atom": -0.711, "structure_is_from": "the Materials Project"}, {"formula": "C", "share_of_atoms": 0.303}, {"formula": "NH4HF2", "space_group": "Pmna", "share_of_atoms": 0.21, "formation_energy_eV_per_atom": -1.183, "structure_is_from": "the Materials Project"}, {"formula": "CO2", "space_group": "Pa-3", "share_of_atoms": 0.118, "formation_energy_eV_per_atom": -1.384, "structure_is_from": "the Materials Project"}, {"formula": "N2", "space_group": "P4_2/mnm", "share_of_atoms": 0.053, "formation_energy_eV_per_atom": -0.047, "structure_is_from": "the Materials Project"}], "energy_above_that_mixture_meV_per_atom": 382}, "measured": ["Measured at an unlisted temperature: a = 5.636 Å, b = 8.409 Å, c = 8.674 Å, α = 79.38°, β = 89.23° and γ = 83.83° (Wu et al., Acta Crystallographica E, 2009; COD 2224402). The relaxed volume is 6.7% smaller. In the measured cell, the relaxed fractional coordinates put every atom but H within 0.16 Å of its measured place, and every H within 0.28 Å. A measured place of H is often rough, above all where it was found with X-rays, which hardly see H and put it too near the atom that it is bonded to.", "Measured: volume 10.57 Å³/atom (293 K, diffraction)."], "notes_on_the_results": {"notes": ["DFT reaches this structure both by itself and after a learned potential has taken the relaxation's first steps. No distortion of lower symmetry was looked for, except any that an order of spins or orbitals brings, so the crystal may be unstable against one.", "Its volume ends 7% smaller than in the measured structure from which it began. The calculation leaves out thermal and zero-point expansion.", "The strongest bonds, judged by their lengths, form separate C₈H₄O₃N₃F groups, and the shortest contact between those is H–O at 1.76 Å. Between atoms other than H it is O–N at 2.78 Å.", "No moments survive from a start with parallel spins.", "The band gap is indirect, from Γ to a point near k = (0.33, 0.46, −0.21). The least direct gap lies at Γ. Here k is in the reciprocal axes of the conventional cell."]}, "run_times": {"relaxation_and_ground_state": ["The learned potential PET-MAD, first guess at the structure, which DFT may not use (38 atoms): 37 s on 4 vCPUs (AMD EPYC).", "r²SCAN+rVV10 single point, 2 runs (38 atoms, 24 k-points, spin-polarised): 12 to 16 s each on 16 vCPUs (AMD EPYC).", "r²SCAN+rVV10 relaxation, 5 runs (38 atoms): from 8 s (24 k-points, 2 steps) to 23 s (24 k-points, 15 steps) on 16 vCPUs (AMD EPYC), summing to 80 s.", "r²SCAN+rVV10 single point with band energies, 3 runs (38 atoms, 24 k-points): from 7 s (bands at 15 k-points) to 18 s (bands at 125 k-points) on 16 vCPUs (AMD EPYC), summing to 33 s.", "Together these used 40 vCPU-minutes."]}}